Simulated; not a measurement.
{"formula": "AlZrSbO6", "space_group": "P4_2nm", "property": "surface energy and band edges", "of": {"face": "(1 0 1)", "terminations": ["O, with Al at 0.17 Å beneath it as cut", "O, with SbO at 0.22 Å beneath it as cut"]}, "method": {"name": "r²SCAN on a slab", "program": "dft"}, "notes": ["The cut breaks 8.3 Al–O (1.93 to 1.95 Å) and 8.3 Sb–O (1.99 to 2.00 Å) bonds per nm², for the two new faces together.", "The slab's two sides differ, so its energy and stress are their means, and any pair of numbers is in the order of the terminations.", "The slab is bare and stoichiometric. A learned potential (PET-OMat) chose its cut.", "The values leave out spin–orbit coupling.", "The remaining notes are on the crystal's structure and ground state.", "The gap in r²SCAN is typically 20 to 30% too narrow, by our tests."], "caution": "Some of these results are doubtful; see the notes after them.", "values": {"mean_surface_energy_J_per_m2": null, "ionisation_energy_eV": null, "electron_affinity_eV": null}, "structure": {"cell": {"a": 4.658, "c": 9.209}, "sites": [["Al", "2a", 0, 0, 0], ["Zr", "2a", 0, 0, 0.3315], ["Sb", "2a", 0, 0, 0.6663], ["O", "4c", 0.1839, 0.1839, 0.8373], ["O", "4c", 0.1973, 0.1973, 0.1557], ["O", "4c", 0.2049, 0.2049, 0.5073]], "relaxed_in": "r²SCAN", "starting_structure": "a calculated one from the Alexandria database", "slab": {"atoms": 90, "thickness_A": 20.8, "surface_cell": {"a": 4.66, "b": 10.32, "gamma": 90.0}}}, "ground_state": {"method": "r²SCAN", "program": "dft", "energy_above_hull_meV_per_atom": 60, "magnetic_order": "none"}, "notes_on_the_results": {"notes": ["As cut, the slab has an electric field inside, from a polar cut or from charge that passes between its sides, and it wasn't relaxed. Another termination of this face needn't have one. Such a field tilts a slab's levels, and makes its energy depend on its thickness. So its figures are unreliable, and none is given as a value."], "on_the_method": {"known_error": "None applies, since it gives no value."}}, "run_times": {"this_property": ["The learned potential PET-OMat, first guess at the structure, which DFT may not use (18 atoms): 14 s on 4 vCPUs (AMD EPYC).", "The learned potential PET-OMat, screening and relaxations of candidate slabs, 4 runs (at most 128 atoms): from 1.7 min (1 face) to 5.6 min (13 faces) on 16 vCPUs, summing to 14 min.", "r²SCAN relaxation in a fixed cell, 7 runs (cell with vacuum): from 43 s (54 atoms, 8 k-points, 6 steps) to 11 min (108 atoms, 36 k-points, 7 steps) on 16 vCPUs (Intel Xeon), summing to 20 min.", "r²SCAN single point, 13 runs: from 33 s (72 atoms, 12 k-points, cell with vacuum) to 9.4 min (108 atoms, 81 k-points, cell with vacuum) on 16 vCPUs, summing to 36 min.", "r²SCAN single point, 6 runs: from 19 s (18 atoms, 60 k-points) to 71 s (72 atoms, 4 k-points, cell with vacuum) on 4 vCPUs (Intel Xeon), summing to 3.4 min.", "r²SCAN single point with band energies, 2 runs (cell with vacuum): 2.5 min (90 atoms, 15 k-points, bands at 22 k-points) and 2.8 min (108 atoms, 12 k-points, bands at 14 k-points) on 16 vCPUs (Intel Xeon).", "r²SCAN single point with band energies, 2 runs (18 atoms, bands at 1 k-point): 20 s (32 k-points) and 25 s (75 k-points) on 4 vCPUs (Intel Xeon).", "HSE06 single point with band energies (18 atoms, 32 k-points, bands at 1 k-point): 9 s on 16 vCPUs (AMD EPYC).", "HSE06 single point, 3 runs (cell with vacuum): from 88 s (72 atoms, 4 k-points) to 8.0 min (72 atoms, 8 k-points) on 16 vCPUs (Intel Xeon), summing to 11 min.", "Together these used 23 vCPU-hours.", "These runs were for 4 cuts of its faces together."]}}